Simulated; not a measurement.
{"fragment": "Rh(C2H4)2Cp", "formula": "RhC9H13", "covered_by": "O*, 8 in the cell, or 5.1 a nm²", "abbreviations": {"Cp": "cyclopentadienyl, C5H5"}, "face": "Rh(111)", "about": "Part of a network of reactions for the thermal atomic layer deposition of Rh on itself. The slab was cut from the crystal at rev-vdW-DF2's lattice (a = 3.811 Å), and is 6.6 Å thick, with its lowest 50% of atoms held. In rev-vdW-DF2's tests of this slab with Cl, CO and an adatom, a finer k-mesh than the energies' moved an energy of adsorption by up to 0.01 eV (0.6%), a wider cell (where the site was the same) by 0.04 eV (2.1%), and more held layers by 0.06 eV (3.0%), where the percentages are of those energies' mean size. The clean slab has no moment in rev-vdW-DF2, but r²SCAN+rVV10 has a magnetic state that is 3 meV an atom lower, which isn't used.", "method": "Plane-wave PAW DFT in our DFT code. rev-vdW-DF2 made the structures and vibrations, from starts that learned potentials proposed, and r²SCAN+rVV10, optB88-vdW and RPBE are single points on those structures. optB88-vdW is close kin to rev-vdW-DF2, so their agreement shows little. RPBE has no dispersion, so it binds large fragments too weakly, to the slab and to each other. A star marks what is adsorbed. Energies are electronic, with no zero-point energy unless they say so. PET-MAD ran with D3 dispersion. The slab is Rh100, with its lowest 50 atoms held, in a cell of 1.57 nm² by 27.5 Å, with a dipole correction. Its k-mesh is 2×2 shifted for structures and 3×3 for energies, which are extrapolated from a Gaussian smearing of 0.2 eV. Each energy had a search for lower electronic states. rev-vdW-DF2's also tested for a magnet, and the other methods have spin only where it found one. In a bond or a structure the slab's atoms are marked (s) and the layer's (l), and z is from the slab's highest atom under the layer alone. Atoms count as bonded within 1.22 times the sum of their covalent radii plus 0.1 Å, and hollows of different stacking aren't told apart. Wavenumbers are with the slab held still, so by the reduced mass the stretch of a bond to one of its atoms is too low, by up to about half where that atom is much the lighter. The layer is held still too, so the stretch of a heavy atom's bond to one of its light atoms can be several times too low. The layer's copies are spectators, and whatever the equation names is added to them. Every structure has that same count, which stay whole on the slab but are arranged anew, and its energy is taken against the layer alone, as its own search arranged it, which needn't be the lowest way. What is added can squeeze the spectators into the rest of a small cell, which can cost more than on a wide face at this coverage. Only a metal atom that is added, bare or in a complex, may bond to spectators, and not if one of its ligands is their like. Any other bond to one counts as another species, and so as another step. Whether such a layer would form, or last at a process's temperature, isn't tested here.", "the_layer_alone_in_rev-vdW-DF2": {"copies_by_their_bonds": {"O to 3 Rh": 8}}, "known_errors": ["Against 9 binding energies of H, O and small molecules on Ru, Rh and Ir, derived from measurements, the mean absolute error was 0.33 eV (29% of the mean size) in rev-vdW-DF2, 0.49 (43%) in r²SCAN+rVV10, 0.33 (29%) in optB88-vdW and 0.29 (25%) in RPBE. In rev-vdW-DF2, all of them were too strong. RPBE's error is mostly that of NH₃ and two alkanes, which it binds too weakly or not at all. In rev-vdW-DF2, 7 differences between them of over 0.2 eV (0.61 on average) were 25% off, and 100% had the right sign. So rev-vdW-DF2 missed our pass mark (0.2 eV and 25%, with differences under 50% off and 85% right in sign). Trends between faces are barely tested. No measured case had a halogen, a precursor or a large ligand, or was on Mo or a compound.", "In all 26 whole reactions that were checked against tabulated enthalpies (of metal halides, carbonyls and RuO₄), all four methods put the way from the gaseous precursor to the film too far uphill, by a mean 1.6 to 1.9 eV a molecule (47% to 57% of the mean size). Their spread doesn't show this error, and how it's shared among the steps is unknown.", "That check is of clean faces. Among spectators only two values were checked, water's binding among O on Ru and CO's barrier to burning among O on Rh (with 0.44 of a layer, against the measured 0.5), and the mean absolute error was 0.18 eV (20% of the mean size) in rev-vdW-DF2, 0.33 (37%) in r²SCAN+rVV10, 0.18 (21%) in optB88-vdW and 0.27 (30%) in RPBE. These are too few for a pass.", "A lower arrangement may exist. A fragment that is no step's reactant has seldom had such a start.", "Of 161 random states and tops on covered faces, a search twice as long from another seed found one lower by over 0.1 eV for 29 (18%), by 1.12 eV at most, and only a higher one for 25. It found one for 1 of the 2 that had none.", "In 14 random cases with no spin in the narrower cells, VASP's r²SCAN+rVV10 gave the saddles' heights over their two ends within 0.008 eV of this program's on average (1.0% of their mean size), and 0.04 eV at worst."], "search": "The learned potential PET-MAD relaxed 56 starts, and then 32 changes to the lowest. The starts brought the free molecule down onto the layer or into a hole in it, or took its poses from the clean face, so a lower form may lie behind a barrier. Another learned potential relaxed the lowest again. DFT relaxed 5 of the proposed structures.", "reaction": "Rh(C2H4)2Cp(g) → Rh(C2H4)2(Cp)*", "its_energy_eV": {"covered": {"rev-vdW-DF2": -1.34, "r²SCAN+rVV10": -1.59, "optB88-vdW": -1.49, "RPBE": -0.02, "range": "1.57 eV, 141% of their mean size (0.25 eV without RPBE)", "signs": "too near zero to tell"}, "clean": {"rev-vdW-DF2": -1.41, "r²SCAN+rVV10": -1.77, "optB88-vdW": -1.38, "RPBE": 0.27}}, "rise_from_the_clean_face_eV": {"rev-vdW-DF2": 0.07, "r²SCAN+rVV10": 0.18, "optB88-vdW": -0.11, "RPBE": -0.29, "range": "0.47 eV, 289% of their mean size (0.29 eV without RPBE)", "signs": "differ"}, "in_rev-vdW-DF2": {"bonded": "C to 1 Rh", "bonded_on_the_clean_face": "C to 1 Rh (×5)", "bonds_to_the_slab_Å": {"C16–Rh(s)": [2.26]}, "own_bonds_Å": {"Rh1–C2": 2.16, "Rh1–C5": 2.14, "C2–C5": 1.41, "Rh1–C8": 2.15, "Rh1–C11": 2.15, "C8–C11": 1.41, "Rh1–C14": 2.23, "Rh1–C16": 2.33, "C14–C16": 1.47, "Rh1–C18": 2.2, "C16–C18": 1.47, "Rh1–C20": 2.28, "C18–C20": 1.43, "Rh1–C22": 2.29, "C14–C22": 1.42, "C20–C22": 1.42}, "bader_charge_e": 0.4, "bader_charges_e": {"Rh1": 0.51, "C2": -0.08, "C5": -0.09, "C8": -0.08, "C11": -0.09, "C14": -0.11, "C16": -0.15, "C18": -0.11, "C20": -0.05, "C22": -0.05}, "work_function_eV": {"the_layer_alone": 6.08, "with_it": 4.71}, "wavenumbers_cm-1": "30 31 39 53 62 77 96 101 141 172 189 227 303 322 344 378 393 459 481 551 564 664 687 725 801 803 805 810 816 844 891 903 908 912 934 944 957 960 964 972 1041 1049 1081 1185 1188 1212 1218 1227 1278 1332 1394 1399 1424 1429 1492 1500 2958 3019 3024 3029 3035 3093 3097 3115 3118 3121 3126 3144 3156", "to_the_nearest_spectators_Å": ["H19–O(l) 2.51", "H15–O(l) 2.54", "C20–O(l) 3.07"], "structure_Å": "Rh1 0.00 0.00 4.59; C2 -1.30 1.02 5.98; H3 -0.81 1.18 6.94; H4 -1.66 1.93 5.50; C5 -1.85 -0.22 5.64; H6 -2.65 -0.29 4.90; H7 -1.81 -1.05 6.36; C8 1.15 -0.74 6.25; H9 2.18 -0.41 6.15; H10 0.68 -0.49 7.20; C11 0.67 -1.83 5.50; H12 -0.17 -2.43 5.86; H13 1.33 -2.34 4.79; C14 1.25 -0.22 2.77; H15 1.91 -1.08 2.65; C16 -0.12 -0.13 2.27; H17 -0.77 -1.03 2.23; C18 -0.63 1.13 2.81; H19 -1.65 1.49 2.72; C20 0.46 1.86 3.37; H21 0.42 2.88 3.74; C22 1.62 1.03 3.34; H23 2.61 1.30 3.68; Rh(s) -0.06 0.03 0.02; O(l) -2.76 3.18 1.22; O(l) 2.61 -3.08 1.25; O(l) 1.29 3.93 1.25"}, "run_times": ["a search for a fragment's layers with the learned potential PET-MAD (133 atoms): 1,316 s on 16 vCPUs (AMD EPYC).", "anneals by molecular dynamics, and relaxations with a learned potential, and not DFT (108 atoms): 112 s on one shared H100.", "relaxations with a learned potential, and not DFT, 2 runs (108 to 131 atoms): 1 to 3 s each on one shared H100.", "rev-vdW-DF2 relaxation of a slab in our DFT code, 9 runs (108 to 131 atoms): 73 to 2,372 s each on 16 vCPUs (AMD EPYC, Intel Xeon).", "rev-vdW-DF2 single point on a slab in our DFT code, with a search for lower electronic states, 4 runs (108 to 131 atoms): 65 to 3,000 s each on 16 vCPUs (AMD EPYC, Intel Xeon).", "a search for a fragment's poses with the learned potential PET-MAD (123 atoms): 1,338 s on 16 vCPUs (AMD EPYC).", "a search for a fragment's poses among spectators with the learned potential PET-MAD (131 atoms): 349 s on 16 vCPUs (AMD EPYC).", "r²SCAN+rVV10 single point on a slab in our DFT code, with a search for lower electronic states, 2 runs (108 to 131 atoms): 341 to 1,799 s each on 16 vCPUs (AMD EPYC, Intel Xeon).", "optB88-vdW single point on a slab in our DFT code, with a search for lower electronic states, 2 runs (108 to 131 atoms): 108 to 223 s each on 16 vCPUs (AMD EPYC, Intel Xeon).", "RPBE single point on a slab in our DFT code, with a search for lower electronic states, 2 runs (108 to 131 atoms): 83 to 108 s each on 16 vCPUs (AMD EPYC).", "rev-vdW-DF2 force constants of an adsorbate by finite differences in our DFT code, 4 runs (131 atoms): 1,593 to 5,216 s each on 16 vCPUs (AMD EPYC, Intel Xeon)."]}